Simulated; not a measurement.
{"reaction": "[CuO(H₂O)₄]⁺ + H₂O + H⁺ + e⁻ ⇌ [Cu(OH)(H₂O)₅]⁺", "what": "Reduction of Cu(III) with only water's ligands, at a net charge of +1, to Cu(II), with a proton for each electron", "about": "An equilibrium in water at 25 °C and infinite dilution, of the sort that decides what wet etches, cleans and polishes dissolve and keep in solution. A complex here has one central atom, and is given in its lowest form found, with whatever number of bound waters that has. Ions and ligands are crossed to fill series, so many of these species would really precipitate, polymerise or react further, or form too slowly to be seen, and none of that is considered.", "series": ["Reduction of M(III) with only water's ligands, at a net charge of +1, to M(II), with a proton for each electron", "Reduction of Cu(III) with only water's ligands, at a net charge of q, to Cu(II), with a proton for each electron"], "method": {"solvent": "There are two models of the water, both inside a continuum. The fuller one gives each solute 12 explicit outer waters, beyond any that are bound to its centre. The other has no outer waters. The continuum has no hydrogen bonds, and hydrates small or highly charged ions too weakly, so without outer waters a reaction that neutralises charge is often too favourable by many powers of ten.", "structures": "The learned potential OrbMol-v2, with a cheap continuum and corrections from DFT, searched the number of bound waters, the donors, the protons' places, the shape and the conformation. The lowest forms were then relaxed in B3LYP-D4 by PySCF, in C-PCM water with SMD's radii, with def2-SVP on H to F, def2-TZVP on heavier atoms (less the main groups' f functions), and diffuse functions on N, chalcogens and halogens. They were ranked by their free energy in ωB97M-V, the main method, less 8 kJ/mol for each bound water, which is our estimate of its gain from outer waters. The lowest was given outer waters, as were any close second and any likely form with one or two more bound waters, which may last only among outer ones. The lowest of those was then taken, by that method and the potential's vibrations, or by DFT's own where those were in doubt. It's used in every method. The model with no outer waters uses the form from which that cluster was begun, which needn't be its own lowest. Except under its clusters, a species is described below as it is with no outer waters.", "outer_waters": "The learned potential searched about 250 arrangements of the outer waters on that form, and B3LYP-D4 relaxed the whole of the likeliest cluster in which the solute keeps its protons and ligands. Its vibrations are from one-sided differences of DFT's forces, less the potential's estimate of their anharmonic error. A solute X has the chemical potential of X(H₂O)₁₂, less that of (H₂O)₁₂ at a twelfth of the liquid's concentration. One minimum so stands for the liquid's many arrangements. Bound waters may come off as it relaxes, which leaves more than 12 outer ones, and those further ones are subtracted at water's own chemical potential. The solute's conformation isn't searched again among the waters, so it may keep an inner hydrogen bond that they would really open. A free ligand, or an ion with only water's ligands, usually has the mean of two or three independent searches. Any CCSD(T) value with outer waters is ωB97M-V's, plus what CCSD(T) changes in the reaction without them, in which each proton is for this counted as H₃O⁺ less H₂O. There is none if a species has another form among the waters.", "free_energies": "All methods share the terms for nuclear motion: a rigid rotor with B3LYP-D4's unscaled harmonic vibrations, from differences of its forces, with Grimme's free-rotor entropy for modes under about 100 cm⁻¹. Small imaginary wavenumbers, which waters' nearly free turns often give, count as real. The terms include the spin's multiplicity and the symmetry number, which for a complex and its clusters is that of its donors on the nearest ideal polyhedron, halved if it's chiral and its ligand isn't. A linear complex has the whole molecule's, if that is larger. Other forms, conformers and orbital degeneracy aren't counted. Solutes are at 1 mol/L, and water is the pure liquid.", "energies": "Final energies are single points by PySCF, in the def2-TZVPD basis with density fitting, in SMD's continuum of water at 25 °C, with SMD18's radii for Br and I and at least 2 Å for each metal. Elements past Kr have def2's scalar-relativistic core potentials, and there is no other relativity, no spin–orbit coupling and no counterpoise correction. The second continuum is C-PCM, with 1.2 times the van der Waals radii (1.32 Å for H, and at least 2.4 Å for metals) and no surface tensions. The values in a vacuum are on the same structures. There most ions with two or more negative charges don't bind their last electrons, which only the basis holds in. Open shells are unrestricted. Several fillings of the centre's open shell were tried where its levels lie close.", "water": "With outer waters, a water molecule's chemical potential is the step from (H₂O)₁₂ to (H₂O)₁₃, by the means of about 16 searches of each. Without them, it's that of one molecule in the continuum, at 55.34 mol/L.", "electrons": "The electron is at the standard hydrogen electrode, with H₂ gas at 1 bar calculated in the same method.", "properties": "Charges, spins and Wiberg's bond orders are of ωB97M-V's orbitals in SMD, in intrinsic atomic orbitals that are built on the free atoms' Hartree–Fock orbitals. The frontier levels are that calculation's too, where the lowest empty one is often a diffuse state, and the dipole is about the centre of mass.", "tests": "Of 464 species that were searched again with twice the starts, 13 came out over 14 kJ/mol lower with outer waters, which is 2.5 powers of ten in a constant, and 13 as much higher. The largest fall was 25 kJ/mol. Of 925 searches of outer waters on ions that had several, 1 ended over 25 kJ/mol above their middle one, or the lower of two. Such a stray is left out, but wouldn't be noticed in a complex with a ligand, which nearly always has only one. In 189 reactions with no outer waters, ωB97M-V/def2-QZVPPD was 2.9 kJ/mol from the main method on average (4.2% of their free energies' mean size). In 189 reactions with no outer waters, ωB97M-V by Psi4 was 0.9 kJ/mol from the main method on average (1.3% of their free energies' mean size).", "runs": "The runs below include those on rival forms, whose warnings needn't apply to the forms that are used."}, "results": [{"model": "with 12 outer waters", "equation": "[CuO(H₂O)₄]⁺ + H₂O + H⁺ + e⁻ ⇌ [Cu(OH)(H₂O)₅]⁺", "known_error": "Against 76 potentials that were measured, or follow from measured constants, ωB97M-V's values with 12 outer waters were 0.20 V off on average (34% of their mean size), with a mean error of +0.12. The other methods' average misses were: PBE0-D3(BJ) 0.19, r²SCAN-D4 0.31, CCSD(T) 0.08 (on 12). Between like-charged cases that differ only in the ion or the ligand, the 104 changes were off by 35% of their measured mean size, and 96% of the 83 of 0.2 V or more had the right sign. Within one oxidation state, the 46 changes were off by 14% of their measured mean size, and 100% of the 35 of 0.2 V or more had the right sign. The check of ωB97M-V, whose marks were 0.3 V, 50% and 85%, was passed. For the 6 with this case's charges, the mean error was +0.16, with a standard deviation of 0.28. For the 47 with only water's ligands, the mean error was +0.14, with a standard deviation of 0.27. Too few have this ion to give an error for those.", "scatter": "Independent searches of one solute's outer waters scatter by about 6 kJ/mol, which here is a standard deviation of about 0.05 in the value.", "standard potential against the hydrogen electrode, in V": {"ωB97M-V": 2.51, "PBE0-D3(BJ)": 2.4, "r²SCAN-D4": 2.31}, "agreement": "The 3 methods agree in sign, and span 0.20, or 8% of ωB97M-V's value. They share the structures and the model of the water, whose errors aren't in that spread."}, {"model": "with no outer waters", "equation": "[CuO(H₂O)₄]⁺ + H₂O + H⁺ + e⁻ ⇌ [Cu(OH)(H₂O)₅]⁺", "known_error": "Against 76 potentials that were measured, or follow from measured constants, ωB97M-V's values with no outer waters were 0.47 V off on average (83% of their mean size), with a mean error of +0.43. The other methods' average misses were: PBE0-D3(BJ) 0.36, r²SCAN-D4 0.27, LC-ωPBE-D3(BJ) 0.44, CCSD(T) 0.29 (on 12). Between like-charged cases that differ only in the ion or the ligand, the 104 changes were off by 29% of their measured mean size, and 99% of the 83 of 0.2 V or more had the right sign. Within one oxidation state, the 46 changes were off by 18% of their measured mean size, and 100% of the 35 of 0.2 V or more had the right sign. The check of ωB97M-V, whose marks were 0.3 V, 50% and 85%, was missed. For the 6 with this case's charges, the mean error was +0.26, with a standard deviation of 0.21. For the 47 with only water's ligands, the mean error was +0.43, with a standard deviation of 0.37. Too few have this ion to give an error for those.", "standard potential against the hydrogen electrode, in V": {"ωB97M-V": 2.4, "PBE0-D3(BJ)": 2.31, "r²SCAN-D4": 2.21, "LC-ωPBE-D3(BJ)": 2.29}, "agreement": "The 4 methods agree in sign, and span 0.19, or 8% of ωB97M-V's value. They share the structures and the model of the water, whose errors aren't in that spread.", "in_another_continuum": {"ωB97M-V in C-PCM": 2.45}}], "change_per_unit_of_pH_V": -0.059, "free_energy's_parts_kJ_per_mol, with H₂ as the reductant": {"ωB97M-V energy in a vacuum": -317.2, "ωB97M-V SMD solvation": 36.2, "B3LYP-D4 nuclear motion, with spin and symmetry": 49.7, "total with no outer waters": -231.3, "ωB97M-V change to the model with outer waters": -10.7, "total with 12 outer waters": -241.9}, "species": [{"species": "[CuO(H₂O)₄]⁺", "spin": "triplet", "spins_tried": ["singlet", "triplet"], "ωB97M-V_⟨S²⟩": 2.007, "coordination_number": 5, "shape": "square pyramidal", "opposite_each_other": ["H₂O and H₂O", "H₂O and O"], "bonds_to_the_centre": [{"donor": "O", "B3LYP-D4_lengths_Å": [1.853], "ωB97M-V_bond_orders": [0.45]}, {"donor": "H₂O", "B3LYP-D4_lengths_Å": [2.031, 2.067, 2.069, 2.269], "ωB97M-V_bond_orders": [0.14, 0.15, 0.15, 0.07]}], "ωB97M-V_charges_e": {"Cu": 1.41, "H₂O, on average": 0.08, "O": -0.74}, "ωB97M-V_spin_on_the_centre": 0.72, "most_positive_proton": {"on": "O", "ωB97M-V_charge_e": 0.442, "B3LYP-D4_bond_length_Å": 0.972}, "ωB97M-V_levels_eV": {"highest filled": -10.12, "lowest empty": -0.915}, "ωB97M-V_dipole_D": 7.98, "ωB97M-V_SMD_solvation_energy_kJ_per_mol": -357.7, "B3LYP-D4_zero_point_energy_kJ_per_mol": 261.7, "symmetry_number": 1, "searched": {"relaxations by the learned potential": 660, "constitutions ranked by DFT": 32, "forms that DFT began to relax": 18}, "other_forms": [{"form": "[Cu(OH)₂(H₂O)₃]⁺", "spin": "singlet", "shape": "square pyramidal", "donors": {"H₂O": 3, "OH": 2}, "free_energy_above_it_with_no_outer_waters_kJ_per_mol": {"ωB97M-V": 19.8, "PBE0-D3(BJ)": 11.1, "r²SCAN-D4": -43.4, "LC-ωPBE-D3(BJ)": 15.9}}, {"form": "[Cu(OH)₂(H₂O)₂]⁺", "spin": "singlet", "shape": "square planar", "donors": {"H₂O": 2, "OH": 2}, "free_energy_above_it_with_no_outer_waters_kJ_per_mol": {"ωB97M-V": 29.6, "PBE0-D3(BJ)": 18.8, "r²SCAN-D4": -30.8, "LC-ωPBE-D3(BJ)": 21.8}}], "B3LYP-D4_harmonic_wavenumbers_cm⁻¹": "57 68 84 95 104 117 149 155 161 184 206 208 260 340 361 364 453 458 468 480 504 597 624 677 1576 1580 1585 1593 3735 3736 3743 3761 3809 3810 3814 3837", "B3LYP-D4_atoms_Å": "Cu 0.000 0.000 0.000; O 1.377 1.250 -0.903; O -1.398 0.875 -0.846; O -0.048 1.090 1.989; O 1.583 -1.113 0.615; O -1.219 -1.602 0.480; H 0.963 1.954 -1.430; H 1.978 0.790 -1.514; H -0.865 1.605 2.094; H -0.025 0.504 2.763; H 1.375 -1.819 1.250; H 2.300 -0.598 1.023; H -2.151 -1.439 0.254; H -1.217 -1.812 1.429", "its_clusters_with_outer_waters": [{"hydrogen_bonds_given_to_the_outer_waters": 8, "hydrogen_bonds_taken_from_them": 3, "ωB97M-V_charge_on_them_e": 0.39, "B3LYP-D4_bonds_to_the_centre_Å": {"O": [1.883], "H₂O": [2.021, 2.022, 2.072, 2.323]}, "ωB97M-V_chemical_potential_less_that_with_no_outer_waters_kJ_per_mol": -21.0}, {"hydrogen_bonds_given_to_the_outer_waters": 8, "hydrogen_bonds_taken_from_them": 5, "ωB97M-V_charge_on_them_e": 0.27, "B3LYP-D4_bonds_to_the_centre_Å": {"O": [1.878], "H₂O": [2.039, 2.04, 2.042, 2.35]}, "ωB97M-V_chemical_potential_less_that_with_no_outer_waters_kJ_per_mol": -12.7}, {"hydrogen_bonds_given_to_the_outer_waters": 8, "hydrogen_bonds_taken_from_them": 3, "ωB97M-V_charge_on_them_e": 0.39, "B3LYP-D4_bonds_to_the_centre_Å": {"O": [1.904], "H₂O": [2.01, 2.017, 2.024, 2.36]}, "ωB97M-V_chemical_potential_less_that_with_no_outer_waters_kJ_per_mol": -30.3}], "the_first_cluster's_B3LYP-D4_atoms_Å": "Cu 0.000 0.000 0.000; O 1.319 0.193 -1.519; O -1.342 -0.006 -1.321; O -0.400 2.072 0.972; O 1.443 -0.201 1.403; O -1.333 -0.883 1.318; H 1.274 1.089 -1.944; H 2.281 0.023 -1.323; H -1.213 2.567 0.694; H -0.496 1.887 1.925; H 1.776 -1.143 1.484; H 2.232 0.390 1.284; H -1.162 -0.494 2.203; H -1.071 -1.844 1.385; O 2.192 -2.730 1.577; H 2.859 -2.870 0.857; H 2.643 -2.948 2.428; O 3.440 -3.284 3.972; H 3.065 -2.763 4.700; H 3.326 -4.206 4.250; O 3.948 -2.886 -0.491; H 4.842 -3.166 -0.241; H 4.025 -1.920 -0.694; O -0.439 -3.400 1.312; H 0.535 -3.260 1.425; H -0.704 -3.981 2.041; O -2.530 3.438 -0.021; H -2.300 3.194 -0.951; H -2.399 4.396 0.032; O 5.367 0.726 -3.168; H 6.327 0.610 -3.084; H 5.248 1.679 -3.306; O 1.820 3.406 0.051; H 1.015 3.002 0.455; H 1.679 3.265 -0.910; O 3.486 1.527 0.996; H 4.010 1.865 1.737; H 2.955 2.296 0.643; O -1.641 2.405 -2.385; H -2.201 2.350 -3.174; H -1.587 1.473 -2.012; O -0.265 0.605 3.419; H 0.559 0.302 2.978; H -0.121 0.510 4.372; O 3.919 -0.222 -1.035; H 3.986 0.419 -0.290; H 4.470 0.139 -1.771; O 1.056 2.681 -2.553; H 0.067 2.692 -2.620; H 1.393 2.875 -3.441"}, {"species": "[Cu(OH)(H₂O)₅]⁺", "spin": "doublet", "spins_tried": ["doublet"], "ωB97M-V_⟨S²⟩": 0.751, "coordination_number": 6, "shape": "octahedral", "opposite_each_other": ["H₂O and H₂O", "H₂O and H₂O", "H₂O and OH"], "bonds_to_the_centre": [{"donor": "OH", "B3LYP-D4_lengths_Å": [1.881], "ωB97M-V_bond_orders": [0.37]}, {"donor": "H₂O", "B3LYP-D4_lengths_Å": [2.039, 2.149, 2.152, 2.328, 2.335], "ωB97M-V_bond_orders": [0.15, 0.12, 0.12, 0.08, 0.08]}], "ωB97M-V_charges_e": {"Cu": 1.43, "H₂O, on average": 0.06, "OH": -0.75}, "ωB97M-V_spin_on_the_centre": 0.77, "most_positive_proton": {"on": "O", "ωB97M-V_charge_e": 0.438, "B3LYP-D4_bond_length_Å": 0.972}, "ωB97M-V_levels_eV": {"highest filled": -10.103, "lowest empty": -0.353}, "ωB97M-V_dipole_D": 8.16, "ωB97M-V_SMD_solvation_energy_kJ_per_mol": -352.3, "B3LYP-D4_zero_point_energy_kJ_per_mol": 347.7, "symmetry_number": 4, "searched": {"relaxations by the learned potential": 264, "constitutions ranked by DFT": 8, "forms that DFT began to relax": 6}, "other_forms": [{"form": "[Cu(OH)(H₂O)₄]⁺", "spin": "doublet", "shape": "square pyramidal", "donors": {"H₂O": 4, "OH": 1}, "free_energy_above_it_with_no_outer_waters_kJ_per_mol": {"ωB97M-V": 1.3, "PBE0-D3(BJ)": -1.6, "r²SCAN-D4": 2.1, "LC-ωPBE-D3(BJ)": -4.8}}, {"form": "[Cu(OH)(H₂O)₃]⁺", "spin": "doublet", "shape": "square planar", "donors": {"H₂O": 3, "OH": 1}, "free_energy_above_it_with_no_outer_waters_kJ_per_mol": {"ωB97M-V": 13.3, "PBE0-D3(BJ)": 8.0, "r²SCAN-D4": 15.1, "LC-ωPBE-D3(BJ)": 2.7}}], "B3LYP-D4_harmonic_wavenumbers_cm⁻¹": "13 37 50 62 71 83 84 97 101 110 129 134 151 162 175 178 196 231 294 296 318 345 387 394 446 452 493 517 540 549 653 791 1571 1572 1576 1578 1586 3745 3749 3750 3761 3761 3803 3817 3824 3825 3839 3840", "B3LYP-D4_atoms_Å": "Cu 0.000 0.000 0.000; O 2.136 0.075 -0.254; O 0.059 1.997 0.409; O -2.119 0.163 0.315; O -0.196 -1.829 -0.396; O 0.339 -0.341 2.278; O -0.215 0.677 -2.225; H 2.414 -0.294 -1.109; H 0.682 -2.225 -0.498; H 0.967 2.335 0.479; H -2.536 -0.701 0.165; H 0.386 1.396 -2.479; H 0.533 -1.280 2.428; H -2.540 0.758 -0.326; H 0.012 -0.055 -2.818; H -0.367 2.226 1.252; H 1.112 0.129 2.629; H 2.594 -0.463 0.412", "its_clusters_with_outer_waters": [{"hydrogen_bonds_given_to_the_outer_waters": 11, "hydrogen_bonds_taken_from_them": 6, "ωB97M-V_charge_on_them_e": 0.24, "B3LYP-D4_bonds_to_the_centre_Å": {"OH": [1.935], "H₂O": [2.023, 2.066, 2.077, 2.484, 2.528]}, "ωB97M-V_chemical_potential_less_that_with_no_outer_waters_kJ_per_mol": -20.0}, {"hydrogen_bonds_given_to_the_outer_waters": 11, "hydrogen_bonds_taken_from_them": 4, "ωB97M-V_charge_on_them_e": 0.32, "B3LYP-D4_bonds_to_the_centre_Å": {"OH": [1.938], "H₂O": [2.004, 2.047, 2.059, 2.49, 2.572]}, "ωB97M-V_chemical_potential_less_that_with_no_outer_waters_kJ_per_mol": -29.3}, {"its_form_in_this_cluster": {"form": "[Cu(OH)(H₂O)₄]⁺", "spin": "doublet", "shape": "square pyramidal", "donors": {"H₂O": 4, "OH": 1}}, "hydrogen_bonds_given_to_the_outer_waters": 8, "hydrogen_bonds_taken_from_them": 4, "ωB97M-V_charge_on_them_e": 0.22, "B3LYP-D4_bonds_to_the_centre_Å": {"OH": [1.92], "H₂O": [2.023, 2.04, 2.059, 2.312]}, "ωB97M-V_chemical_potential_less_that_with_no_outer_waters_kJ_per_mol": -19.6}], "the_first_cluster's_B3LYP-D4_atoms_Å": "Cu 0.000 0.000 0.000; O 2.479 0.419 -0.257; O -0.258 1.944 0.499; O -2.422 -0.206 0.513; O 0.123 -1.841 -0.582; O 0.385 -0.482 1.971; O -0.355 0.602 -1.956; H 2.806 -0.144 -0.995; H 0.905 -2.271 -0.192; H 0.546 2.476 0.283; H -2.532 -1.178 0.439; H 0.062 1.467 -2.233; H -0.173 -1.239 2.304; H -2.818 0.170 -0.307; H -0.025 -0.088 -2.581; H -0.398 2.038 1.478; H 1.334 -0.769 2.070; H 2.811 -0.017 0.559; O 0.696 2.955 -2.677; H 1.307 3.131 -1.922; H 1.264 2.892 -3.459; O 4.704 -1.281 4.073; H 4.574 -2.059 4.639; H 5.639 -1.320 3.818; O 0.678 -1.640 -3.087; H 0.245 -2.285 -3.665; H 0.419 -1.870 -2.129; O 3.222 -1.433 -2.182; H 2.394 -1.551 -2.710; H 3.953 -1.386 -2.816; O 2.963 -1.159 1.945; H 3.603 -1.245 2.690; H 3.030 -1.968 1.386; O -2.033 -2.931 0.361; H -1.176 -2.614 -0.079; H -2.364 -3.685 -0.147; O -0.610 1.817 3.186; H -0.154 0.964 3.019; H -1.566 1.570 3.177; O -3.113 0.833 -1.949; H -2.137 0.828 -2.083; H -3.362 1.769 -1.938; O -1.135 -2.509 2.882; H -1.571 -2.791 2.040; H -1.851 -2.166 3.438; O -3.222 1.007 2.812; H -3.566 0.342 3.427; H -3.001 0.509 1.984; O 2.095 3.038 -0.351; H 2.451 2.111 -0.299; H 2.725 3.617 0.102; O 2.781 -3.061 0.010; H 3.072 -2.600 -0.811; H 3.133 -3.961 -0.047"}], "run_times": ["a search by a learned potential (OrbMol-v2, with a cheap continuum), with single points by B3LYP-D4 in C-PCM water in PySCF, 5 runs (3 to 18 atoms): 18 to 281 s each on 8 vCPUs (AMD EPYC).", "relaxation of the likeliest forms by B3LYP-D4 in C-PCM water, in PySCF, 6 runs (12 to 18 atoms): 269 to 1,647 s each on 8 vCPUs (AMD EPYC).", "a search by a learned potential (OrbMol-v2, with a cheap continuum), with single points and forces by B3LYP-D4 in C-PCM water in PySCF, 3 runs (17 to 18 atoms): 137 to 249 s each on 8 vCPUs (AMD EPYC, Intel Xeon).", "relaxation of the likeliest forms by B3LYP-D4 in C-PCM water, in PySCF (3 atoms): 17 s on 4 vCPUs (AMD EPYC).", "vibrations by B3LYP-D4 in C-PCM water, in PySCF, 5 runs (2 to 14 atoms): 5 to 479 s each on 4 vCPUs (AMD EPYC, Intel Xeon).", "def2-TZVPD single points in PySCF, in four functionals in SMD water, and in ωB97M-V also in C-PCM and a vacuum, 17 runs (2 to 18 atoms): 5 to 515 s each on 4 vCPUs (AMD EPYC, Intel Xeon).", "vibrations by B3LYP-D4 in C-PCM water, in PySCF, 4 runs (14 to 18 atoms): 180 to 338 s each on 16 vCPUs (AMD EPYC, Intel Xeon).", "a search of outer waters by a learned potential (OrbMol-v2, with a cheap continuum), 6 runs (50 to 54 atoms): 734 to 1,251 s each on 32 vCPUs (AMD EPYC).", "relaxation with outer waters by B3LYP-D4 in C-PCM water, in PySCF, 6 runs (50 to 54 atoms): 862 to 1,839 s each on 16 vCPUs (AMD EPYC, Intel Xeon).", "vibrations with outer waters by B3LYP-D4 in C-PCM water, in PySCF, 15 runs (50 to 54 atoms): 1,532 to 2,606 s each on 32 vCPUs (AMD EPYC, Intel Xeon).", "def2-TZVPD single points in PySCF, in three functionals in SMD water, 6 runs (50 to 54 atoms): 1,207 to 1,596 s each on 16 vCPUs (AMD EPYC, Intel Xeon).", "relaxation by B3LYP-D4 in C-PCM water, in PySCF (2 atoms): 17 s on 4 vCPUs (AMD EPYC)."]}